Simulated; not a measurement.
{"formula": "Gd(NO3)(OH)2", "space_group": "P2_1", "property": "phonon spectrum", "method": {"name": "harmonic phonons by finite displacements in r²SCAN+rVV10", "program": "The DFT code for the forces and phonopy 4.13 for the dynamical matrices, with our own scripts for the force constants, their interpolation and the sums", "known_error": "In our tests of r²SCAN on magnetic insulators, mostly with a U, the highest optical frequency at Γ, without any longitudinal shift, was typically 1% from the measured one and at worst 35% (17 crystals), and the entropy, which lacks the spins' part, up to 22% too low (4). Those tests had phonopy's usual interpolation, and not this one, which hasn't been tested against measurement. It's least sure for the softest sound waves, which it can make too stiff or too soft, and so for the displacements, above all in layers, chains or molecules."}, "notes": ["The force constants are from frozen waves at 8 distinct wavevectors, on a superlattice that is at least 7 Å across.", "Its magnetic state has less symmetry than its space group, as has any distortion that comes with it, which can split modes, and where it makes two kinds of one named point, the softer is listed.", "The LO–TO splitting is from Born charges and ε∞ found by perturbation theory with PBEsol, on the crystal as relaxed in PBEsol, so the longitudinal modes and the highest frequency are less sure than the rest.", "The optical frequencies at Γ are without the shift of the longitudinal modes.", "The sums over the modes are given whether or not the crystal survives to each temperature, and leave out anharmonicity, thermal expansion and the spins' part.", "An instability between the calculated wavevectors could be missed, as could a weak one to a uniform strain.", "The Debye temperature is that of a Debye spectrum with the same mean frequency, and can lie far from the usual one, which rests on the sound waves.", "Wavevectors q are in the reciprocal axes of the conventional cell.", "The remaining notes are on the crystal's structure and ground state.", "The gap in r²SCAN+rVV10 is typically 20 to 30% too narrow, by our tests.", "r²SCAN+rVV10 can choose the wrong magnetic order, or give one to a crystal that really has none."], "caution": "Some of these results are doubtful; see the notes after them.", "values": {"has_imaginary_modes": false, "highest_frequency_cm-1": 3738, "optical_frequencies_at_gamma_cm-1": [76, 96, 108, 111, 145, 150, 159, 187, 194, 195, 209, 217, 224, 245, 246, 252, 277, 291, 303, 321, 334, 359, 368, 389, 395, 419, 452, 605, 623, 716, 718, 720, 722, 742, 744, 757, 764, 796, 806, 815, 826, 1081, 1081, 1308, 1327, 1509, 1522, 3700, 3701, 3715, 3720], "highest_longitudinal_frequency_at_gamma_cm-1": 3738, "frequencies_at_zone_boundary_cm-1": {"q = (0, 0, 1/2)": [34, 39, 65, 68, 90, 104, 122, 148, 149, 158, 195, 199, 208, 214, 216, 230, 245, 245, 252, 279, 290, 306, 322, 340, 359, 368, 389, 404, 417, 461, 606, 622, 715, 718, 721, 721, 744, 744, 759, 763, 803, 806, 820, 826, 1081, 1084, 1317, 1326, 1510, 1579, 3702, 3703, 3723, 3734], "q = (1/2, 0, 0)": [54, 58, 75, 82, 113, 117, 120, 128, 128, 132, 187, 190, 198, 211, 212, 225, 239, 246, 257, 279, 309, 313, 324, 352, 363, 371, 384, 415, 427, 449, 608, 621, 717, 718, 737, 742, 748, 757, 760, 762, 798, 803, 809, 826, 1079, 1082, 1310, 1344, 1514, 1521, 3701, 3703, 3715, 3717], "q = (1/2, 1/2, 1/2)": [62, 62, 101, 101, 114, 114, 138, 138, 164, 164, 177, 177, 202, 202, 218, 218, 232, 232, 260, 260, 296, 296, 338, 338, 361, 361, 394, 394, 436, 436, 655, 655, 666, 667, 716, 716, 747, 747, 792, 792, 816, 816, 840, 841, 1079, 1079, 1342, 1342, 1526, 1526, 3702, 3702, 3710, 3710], "q = (0, 1/2, 1/2)": [64, 64, 107, 107, 123, 123, 134, 134, 163, 163, 171, 171, 200, 200, 221, 221, 233, 233, 265, 265, 305, 305, 326, 326, 372, 372, 395, 395, 427, 427, 651, 651, 674, 674, 717, 717, 747, 747, 798, 798, 812, 812, 836, 836, 1079, 1079, 1342, 1342, 1528, 1528, 3702, 3702, 3710, 3710], "q = (1/2, 0, 1/2)": [66, 67, 77, 83, 107, 120, 123, 126, 134, 139, 185, 188, 204, 206, 220, 224, 242, 245, 254, 279, 312, 312, 324, 355, 365, 371, 383, 409, 426, 433, 609, 620, 717, 718, 731, 742, 746, 756, 757, 763, 790, 809, 809, 824, 1079, 1083, 1300, 1344, 1528, 1530, 3700, 3706, 3721, 3722], "q = (1/2, 1/2, 0)": [71, 71, 98, 98, 111, 111, 138, 138, 163, 163, 181, 181, 189, 189, 218, 218, 237, 237, 259, 259, 295, 295, 338, 338, 359, 360, 395, 395, 440, 440, 658, 659, 664, 665, 716, 716, 747, 747, 792, 793, 815, 815, 840, 840, 1079, 1079, 1342, 1342, 1526, 1526, 3701, 3702, 3710, 3710], "q = (0, 1/2, 0)": [74, 74, 100, 100, 120, 120, 134, 134, 165, 165, 173, 173, 193, 193, 220, 220, 239, 239, 258, 258, 304, 304, 324, 324, 372, 372, 400, 400, 430, 430, 655, 655, 671, 671, 717, 717, 747, 747, 798, 798, 811, 811, 836, 837, 1079, 1079, 1342, 1342, 1528, 1528, 3701, 3702, 3710, 3710]}, "dispersion_cm-1": {"(ζ, 0, 0)": {"ζ = 0": [0, 0, 0, 87, 96, 108, 111, 145, 150, 159, 187, 194, 197, 209, 217, 227, 245, 249, 252, 283, 303, 318, 321, 359, 361, 369, 389, 402, 419, 453, 605, 624, 716, 718, 722, 741, 744, 757, 763, 767, 801, 806, 816, 826, 1081, 1081, 1327, 1328, 1509, 1524, 3701, 3702, 3715, 3720], "ζ = 1/4*": [29, 43, 53, 95, 99, 102, 114, 140, 141, 151, 187, 192, 198, 209, 215, 225, 242, 247, 255, 281, 305, 317, 321, 356, 362, 371, 382, 416, 418, 451, 606, 622, 717, 717, 730, 741, 744, 757, 762, 765, 799, 806, 811, 826, 1080, 1081, 1315, 1339, 1511, 1523, 3701, 3702, 3715, 3718], "ζ = 1/2": [54, 58, 75, 82, 113, 117, 120, 128, 128, 132, 187, 190, 198, 211, 212, 225, 239, 246, 257, 279, 309, 313, 324, 352, 363, 371, 384, 415, 427, 449, 608, 621, 717, 718, 737, 742, 748, 757, 760, 762, 798, 803, 809, 826, 1079, 1082, 1310, 1344, 1514, 1521, 3701, 3703, 3715, 3717]}, "(0, ζ, 0)": {"ζ = 0": [0, 0, 0, 76, 98, 108, 122, 145, 150, 159, 187, 194, 195, 210, 219, 224, 246, 246, 277, 288, 291, 304, 334, 351, 362, 368, 389, 395, 420, 452, 623, 654, 717, 718, 720, 727, 742, 747, 758, 764, 796, 806, 815, 828, 1081, 1081, 1308, 1346, 1522, 1523, 3700, 3701, 3715, 3720], "ζ = 1/4*": [49, 72, 88, 89, 108, 129, 133, 148, 150, 151, 175, 190, 191, 203, 212, 230, 239, 241, 270, 272, 290, 316, 325, 337, 357, 381, 398, 408, 414, 436, 639, 661, 684, 690, 717, 719, 744, 746, 787, 794, 806, 807, 819, 830, 1078, 1081, 1326, 1345, 1521, 1527, 3700, 3702, 3712, 3715], "ζ = 1/2": [74, 74, 100, 100, 120, 120, 134, 134, 165, 165, 173, 173, 193, 193, 220, 220, 239, 239, 258, 258, 304, 304, 324, 324, 372, 372, 400, 400, 430, 430, 655, 655, 671, 671, 717, 717, 747, 747, 798, 798, 811, 811, 836, 837, 1079, 1079, 1342, 1342, 1528, 1528, 3701, 3702, 3710, 3710]}, "(0, 0, ζ)": {"ζ = 0": [0, 0, 0, 77, 96, 108, 111, 145, 150, 159, 194, 194, 209, 214, 217, 237, 245, 246, 252, 281, 292, 303, 321, 342, 359, 368, 389, 398, 419, 466, 605, 623, 716, 718, 720, 722, 743, 744, 757, 765, 803, 806, 819, 826, 1081, 1084, 1316, 1327, 1509, 1578, 3701, 3704, 3720, 3738], "ζ = 1/4*": [23, 26, 48, 73, 92, 105, 118, 146, 149, 159, 193, 198, 209, 214, 217, 234, 245, 246, 252, 280, 291, 304, 321, 341, 359, 368, 389, 400, 418, 464, 605, 622, 715, 718, 720, 722, 743, 744, 758, 764, 803, 806, 819, 826, 1081, 1084, 1316, 1326, 1509, 1578, 3702, 3703, 3721, 3736], "ζ = 1/2": [34, 39, 65, 68, 90, 104, 122, 148, 149, 158, 195, 199, 208, 214, 216, 230, 245, 245, 252, 279, 290, 306, 322, 340, 359, 368, 389, 404, 417, 461, 606, 622, 715, 718, 721, 721, 744, 744, 759, 763, 803, 806, 820, 826, 1081, 1084, 1317, 1326, 1510, 1579, 3702, 3703, 3723, 3734]}}, "density_of_states": {"bin_width_cm-1": 200, "percent_of_modes": [24, 26, 5, 19, 7, 4, 4, 4, 0, 0, 0, 0, 0, 0, 0, 0, 0, 0, 7]}, "mean_frequency_cm-1": 743, "mean_frequency_by_element_cm-1": {"Gd": 136, "N": 947, "H": 1646, "O": 463}, "debye_temperature_of_the_mean_frequency_K": 1426, "widest_gap_cm-1": 2119, "branch_groups": [{"branches": 30, "range_cm-1": [0, 466], "kinetic_energy_percent": {"O": 73, "Gd": 20}}, {"branches": 14, "range_cm-1": [605, 841], "kinetic_energy_percent": {"H": 53, "O": 34, "N": 13}}, {"branches": 2, "range_cm-1": [1078, 1084], "kinetic_energy_percent": {"O": 96}}, {"branches": 2, "range_cm-1": [1300, 1349], "kinetic_energy_percent": {"N": 69, "O": 31}}, {"branches": 2, "range_cm-1": [1509, 1580], "kinetic_energy_percent": {"N": 69, "O": 31}}, {"branches": 4, "range_cm-1": [3699, 3738], "kinetic_energy_percent": {"H": 94}}], "zero_point_energy_meV_per_atom": 138.2, "vibrational_free_energy_meV_per_atom": {"50 K": 138, "100 K": 137, "200 K": 129, "298 K": 115, "600 K": 45, "1000 K": -96}, "vibrational_entropy_J_per_K_mol_atoms": {"50 K": 1.2, "100 K": 4.3, "200 K": 10.6, "298 K": 15.9, "600 K": 28.2, "1000 K": 38.9}, "isochoric_heat_capacity_J_per_K_mol_atoms": {"50 K": 2.6, "100 K": 6.6, "200 K": 11.7, "298 K": 14.9, "600 K": 19.7, "1000 K": 21.9}, "isochoric_specific_heat_at_298_K_J_per_g_K": 0.531, "mean_on_site_force_constant_N_per_m": {"Gd": 232, "N": 954, "H": 277, "O": 385}, "rms_displacement_along_one_axis_at_298_K_Å": {"Gd": 0.076, "N": 0.099, "H": 0.16, "O": 0.111}, "rms_displacement_along_one_axis_at_0_K_Å": {"Gd": 0.032, "N": 0.054, "H": 0.139, "O": 0.064}, "rms_displacement_by_axis_at_298_K_Å": {"Gd": {"a": 0.073, "b": 0.065, "c": 0.088}, "N": {"a": 0.109, "b": 0.101, "c": 0.087}, "H": {"a": 0.167, "b": 0.184, "c": 0.126}, "O": {"a": 0.119, "b": 0.114, "c": 0.101}}}, "structure": {"cell": {"a": 6.245, "b": 3.71, "c": 7.663, "beta": 97}, "sites": [["Gd", "2a", 0.2362, 0, 0.4059], ["N", "2a", 0.28, 0.3772, 0.0686], ["H", "2a", 0.0999, 0.9968, 0.7613], ["H", "2a", 0.3337, 0.4795, 0.6909], ["O", "2a", 0.0229, 0.0049, 0.6437], ["O", "2a", 0.1546, 0.115, 0.0773], ["O", "2a", 0.3138, 0.5116, 0.9296], ["O", "2a", 0.3742, 0.4974, 0.2146], ["O", "2a", 0.3766, 0.4942, 0.574]], "relaxed_in": "r²SCAN+rVV10", "starting_structure": "a measured one from the Crystallography Open Database"}, "ground_state": {"method": "r²SCAN+rVV10", "program": "dft", "energy_above_hull_meV_per_atom": 0, "magnetic_order": "antiferromagnetic"}, "notes_on_the_results": {"notes": ["For the interpolation, each force constant, apart from the dipoles' part, which is summed by Ewald's method, is shared among its pair's periodic images, with weights that fall as the seventh power of their distance, and the shares are then adjusted to meet Born and Huang's conditions of rotational invariance and zero stress. That leaves the modes at the superlattice's own wavevectors as they were calculated.", "The zone's boundary is listed only where a wave doubles the cell. The softest mode there has 80% of its kinetic energy on Gd and 19% on O, and moves the atoms mostly along a.", "The displacements are rough, since they rest on long waves that slide layers, chains or molecules past one another.", "The forces are those of its calculated antiferromagnetic order at 0 K.", "The dispersion's lines are in the reciprocal axes of the conventional cell, and run from Γ up to the wave that doubles the primitive cell. A point with * is interpolated, which is least sure for the lowest branches, and can make a real mode imaginary, or an imaginary one real. At ζ = 0 the longitudinal modes have their shift for that direction. On a superlattice under 10 Å across, a low mode with * can be off by half or more, as one was in our test of HfVGe. The moments make some equivalent directions unlike. Each line is only one of those, and its indices don't say which."]}, "run_times": {"this_property": ["r²SCAN+rVV10 single point, 487 runs (spin-polarised): from 18 s (36 atoms, 32 k-points) to 62 s (72 atoms, 16 k-points) on 16 vCPUs (AMD EPYC), summing to 5.4 h.", "PBEsol single point (36 atoms, 36 k-points, spin-polarised): 17 s on 16 vCPUs (AMD EPYC).", "PBEsol relaxation, 2 runs (36 atoms, spin-polarised): 49 s (120 k-points, 2 steps) and 57 s (36 k-points, 10 steps) on 16 vCPUs (AMD EPYC).", "PBEsol single point with band energies, 3 runs (36 atoms, 120 k-points, spin-polarised): from 56 s (bands at 30 k-points) to 75 s (bands at 112 k-points) on 16 vCPUs (AMD EPYC), summing to 3.3 min.", "PBEsol DFPT permittivity and Born charges with their ground state (36 atoms, 36 k-points, further k-points of its own for the field's response, spin-polarised): 66 s on 16 vCPUs (AMD EPYC).", "phonopy, phonon spectrum and thermal properties from given force constants (18 atoms): 10 s on 4 vCPUs (AMD EPYC).", "phonopy, phonon spectrum and thermal properties from given force constants (18 atoms): 87 s on 1 vCPU (Intel Xeon).", "phonopy, phonon density of states from given force constants (18 atoms): 34 s on 1 vCPU (Intel Xeon).", "phonopy, phonon dispersion from given force constants (18 atoms): 1 s on 1 vCPU (Intel Xeon).", "Together these used 88 vCPU-hours."]}}